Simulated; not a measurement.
{"formula": "Sc4O5", "space_group": "I4/m", "property": "band gap", "method": {"name": "HSE06, without phonons or spin–orbit coupling", "program": "dft", "known_error": "In our tests HSE06 closed several narrow gaps, of up to 0.3 eV, and an optical one of 0.75 eV. A zero can also be false where the real crystal has a lower symmetry."}, "notes": ["The calculation keeps the crystal's symmetry, so it could miss a gap that needs orbitals or charges to order, or atoms to pair."], "values": {"band_gap_eV": 0.0}, "structure": {"cell": {"a": 6.948, "c": 4.333}, "sites": [["Sc", "8h", 0.1057, 0.2914, 0], ["O", "2a", 0, 0, 0], ["O", "8h", 0.1848, 0.6022, 0]], "relaxed_in": "r²SCAN", "starting_structure": "a calculated one from the Alexandria database"}, "ground_state": {"method": "r²SCAN", "program": "dft", "energy_above_hull_meV_per_atom": 89, "band_gap_eV": 0.0, "magnetic_order": "none"}, "run_times": {"this_property": ["HSE06 single point with band energies (9 atoms, 192 k-points, bands at 6 k-points): 97 s on 16 vCPUs (AMD EPYC)."]}}